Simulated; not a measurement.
{"formula": "Rb2LiAlSb2", "space_group": "Ibam", "property": "Mössbauer parameters", "of": {"nucleus": "121Sb"}, "method": {"name": "r²SCAN+rVV10", "program": "dft", "known_error": "In our tests its isomer shifts missed 16 measured ones by 0.5 mm/s on average, and its quadrupole couplings missed 83 measured ones of various elements, three of them Sb's, by 10% in the median."}, "notes": ["The parameters are for atoms at rest. Velocities are for the γ ray of 37.13 keV. The coupling is eQVzz, for the ground level's tabulated quadrupole moment Q of −543 mb (Stone, IAEA, INDC(NDS)-0833, 2021).", "The isomer shift is against InSb, from the density at the nucleus by a straight line that is fitted to the measured shifts of 16 sites. In our tests that line put InSb itself at +0.47 mm/s, and not at zero. How well it ranks similar crystals hasn't been tested.", "Spin–orbit coupling is left out, which can move the gradients at and beside Sb. In our tests it moved some heavy elements' by next to nothing, and Bi's in Bi₂Se₃ by over half.", "The remaining notes are on the crystal's structure and ground state.", "The gap in r²SCAN+rVV10 is typically 20 to 30% too narrow, by our tests.", "With spin–orbit coupling a gap in r²SCAN+rVV10 is usually too narrow, so it needn't be nearer the real one than the gap without."], "values": {"sites": {"Sb": {"isomer_shift_mm_per_s": 1.08, "quadrupole_coupling_mm_per_s": 6.11, "Vzz_1e21_V_per_m2": -13.9, "asymmetry": 0.1, "Vzz_axis": "at 87° to its shortest bond (to Al)"}}}, "structure": {"cell": {"a": 6.831, "b": 16.36, "c": 6.815}, "sites": [["Rb", "8j", 0.2317, 0.172, 0], ["Li", "4a", 0, 0, 0.25], ["Al", "4b", 0.5, 0, 0.25], ["Sb", "8j", 0.2258, 0.4092, 0]], "relaxed_in": "r²SCAN+rVV10", "starting_structure": "a calculated one from the Open Quantum Materials Database"}, "ground_state": {"method": "r²SCAN+rVV10", "program": "dft", "energy_above_hull_meV_per_atom": 0, "magnetic_order": "none"}, "notes_on_the_results": {"notes": ["By Löwdin's projections, Sb's valence shell holds 1.60 s and 4.32 p electrons, of which the p orbital along the axis of Vzz holds 1.64 electrons, and the two across it 1.34 each on average. These counts move charge from anions to cations, so they compare only between sites with like neighbours, and to about 0.03 electron. In our tests such counts followed large changes of a gradient, but not always those of about 10%. In a few test crystals an s electron was worth about −19 mm/s of shift, and a p electron +1."]}, "run_times": {"this_property": ["r²SCAN+rVV10 single point with electric field gradients (12 atoms, 120 k-points): 49 s on 4 vCPUs (Intel Xeon).", "r²SCAN+rVV10 single point (12 atoms, 120 k-points): 67 s on 4 vCPUs (Intel Xeon).", "Together these used 7.7 vCPU-minutes."]}}